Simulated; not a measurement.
{"formula": "TmMn2", "space_group": "P6_3/mmc", "property": "magnetic ground state among collinear orders", "method": {"name": "r²SCAN", "program": "our DFT code", "known_error": "On metals of V to Ni other than oxides and halides in our tests, it told rightly whether a magnet has a net moment or is an antiferromagnet in 82 of 96, made strong magnets' net moments 14% too large on average, and gave moments to 13 of 22 that have no magnetic order. Its competing phases and elements may have used one too. Put on one zero, their energies agreed within 0.13 meV per atom in nine of ten, but about one magnetic run in fifty ended in another state."}, "notes": ["The moments are spins alone, and a site's is that within a sphere whose radius is about 0.4 of its atom's shortest bond.", "A label such as Mn1 counts that element's sites, in the structure's order.", "A real form can lie above another if it is made at high pressure or temperature. DFT can also misrank two forms, as r²SCAN puts rutile above anatase, and hcp Co above bcc.", "Tm is calculated as trivalent, with its 4f electrons held in the core, so their moment and levels are left out. Its PAW file is pslibrary's, regenerated with an added f projector that was set by agreement with VASP.", "r²SCAN can give a metal moments that are too large, or that the real one lacks, and can choose the wrong order.", "r²SCAN's large moments on Mn made several metals' volumes over 5% too large in our tests."], "caution": "Some of these results are doubtful; see the notes after them.", "values": {"magnetic_order_without_4f_moments": "antiferromagnetic", "kind_of_order_is_decided_in_this_method": true, "net_moment_without_4f_moments_μB_per_formula_unit": 0.0, "site_moments_without_4f_moments_μB": {"Mn1": [3.77, -3.77], "Mn2": [3.81, -3.81, 3.77, -3.77]}, "list_of_orders": [{"order": "the ground state's order (spins opposed in 2/3 of the Mn2–Mn2 pairs at 2.70 Å, 2/3 of the Mn1–Mn2 pairs at 2.75 Å, 1/3 of the Mn2–Mn2 pairs at 4.66 Å and 1/3 of the Mn1–Mn2 pairs at 4.77 Å)", "energy_meV_per_magnetic_atom": -232}, {"order": "spins opposed in 2/3 of the Mn2–Mn2 pairs at 2.70 Å, all of the Mn1–Mn2 pairs at 2.75 Å, none of the Mn2–Mn2 pairs at 4.66 Å and 1/3 of the Mn1–Mn2 pairs at 4.77 Å", "energy_meV_per_magnetic_atom": -216}, {"order": "spins opposed in 2/3 of the Mn2–Mn2 pairs at 2.70 Å, 2/3 of the Mn1–Mn2 pairs at 2.75 Å, 2/3 of the Mn2–Mn2 pairs at 4.66 Å and 2/3 of the Mn1–Mn2 pairs at 4.77 Å", "energy_meV_per_magnetic_atom": -210}, {"order": "parallel spins", "energy_meV_per_magnetic_atom": 0}]}, "structure": {"cell": {"a": 5.459, "c": 8.935}, "sites": [["Tm", "4f", "1/3", "2/3", 0.0622], ["Mn", "2a", 0, 0, 0], ["Mn", "6h", 0.832, 0.664, 0.25]], "relaxed_in": "r²SCAN", "starting_structure": "a measured one from the Crystallography Open Database"}, "ground_state": {"method": "r²SCAN", "program": "our DFT code", "energy_above_hull_meV_per_atom": 10}, "notes_on_the_results": {"notes": ["By their coarse meshes of k-points, the list's energies can be several meV off.", "Its volume ends 13% larger than in the measured structure from which it began, which is beyond the usual error.", "The crystal lies 10 meV per atom above another structure of this formula, one built by analogy with a form of TmFe₂, in space group Fd-3m.", "Spins are opposed in 2/3 of the Mn2–Mn2 pairs at 2.71 Å and in 2/3 of the Mn1–Mn2 pairs at 2.74 Å.", "This is the lowest state found from 27 collinear starts. The list's distances and energies, per Mn, are from rougher runs with fewer k-points, on the structure relaxed from parallel spins. With the two compared states relaxed and with the full k-points, this state lies 273 meV per Mn below parallel spins. The list leaves out further states, from −207 up.", "By our own fit to the orders' energies, the couplings compete. So a non-collinear order, which this search leaves out, is likely to be lower.", "In its magnetic order, a distortion strains the crystal by up to 0.5% and shifts atoms by up to 0.10 Å, which is averaged out in the structure that is given."]}}